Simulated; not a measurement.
{"material": "amorphous C₇₀H₁₇Si₁₃ at 2.682 g/cm³", "family": "covalent amorphous films", "design": {"base": "C", "second": "Si", "second_percent": 13, "third": "H", "third_percent": 17, "fourth": null, "fourth_percent": 0, "packing": 96}, "nominal_atomic_percent": {"C": 70.0, "H": 17.0, "Si": 13.0}, "method": "One cell of this glass, which learned potentials quenched from the melt and DFT then relaxed. One cell's values scatter about the glass's. Springs hindered gas molecules from forming while it was hot, and where there is Si they also hinder any O from bonding to C or H. The density is an input. So fast a quench leaves far more dangling bonds than a real film has, and the composition may really crystallise or unmix. VASP then calculated the cells in r²SCAN+rVV10 at one k-point, without spin. A cell counts as relaxed if no force is over 0.15 eV/Å. A learned potential proposes how the ions follow a strain or a field, and directions in which it slides are pinned. That can leave one cell's modulus a fifth too high. The moduli are Voigt's averages, an upper bound. Neighbours are counted within 0.4 Å of the sum of their covalent radii but not across four-membered rings, and their means are over the atoms other than hydrogen. The mean bond length averages each kind of bond's median, and leaves out bonds to hydrogen. The formation energy is from the elements' crystals and molecules, whose runs had their own cutoff and k-meshes, with no correction. The electrons' responses are plain r²SCAN's. The spectrum is of independent electrons on a finer mesh, with the empty bands raised by HSE06's shift. The index is at 633 nm, from ε∞ in a finite field, with that spectrum's dispersion. A defect's absorption can pull a cell's index below √ε∞.", "check_against_measurements": {"summary": "Against measurements on deposited films, at their measured densities, this method's mean error, and its root-mean-square error in a change, were: Young's modulus 15% high and 31% (9 cases, and 4 with no value); index 31% high and 76% (10 cases, and 7 with no value); dielectric constant κ 4% low and 23% (13 cases, and 1 with no value). Over amorphous materials of all sorts, they were 1% high and 2% for 50 bond lengths, and 1% high and 13% for 53 coordination numbers. The index did no better than predicting no change. No formation energy or thermal conductivity was compared.", "properties": {"Young's modulus": {"bar": "missed, with an error in a change of 31%, against a bar of 22% and 143% for predicting no change", "least_change_taken_as_resolved": "37%"}, "dielectric constant κ": {"bar": "missed, with an error in a change of 23%, against a bar of 15% and 40% for predicting no change", "least_change_taken_as_resolved": "27%"}, "mean bond length": {"bar": "missed, with an error in a change of 2.7% among films, against a bar of 2% and 22% for predicting no change", "least_change_taken_as_resolved": "4%"}, "mean coordination number": {"bar": "missed, with an error in a change of 13% (15% among films), against a bar of 10% and 69% for predicting no change", "least_change_taken_as_resolved": "17%"}}, "failed": {"refractive index": "an error in a change of 76%, against a bar of 3.5% and 18% for predicting no change"}}, "atoms_in_the_cell": {"C": 78, "H": 18, "Si": 15}, "density_g_per_cm3": 2.682, "youngs_modulus_gpa": 332.687, "mean_coordination": 3.667, "mean_bond_length_angstrom": 1.633, "formation_energy_ev_per_atom": 0.42, "pressure_gpa": 11.33, "bulk_modulus_gpa": 212.203, "shear_modulus_gpa": 134.288, "hse06_gap_between_levels_at_gamma_ev": 0.364, "failures": ["It gave no response to a field. Its Born charges missed their sum rule by over 0.1 e an atom, as a stalled run's can, and it is left out."], "structure_from_the_learned_potential": {"cubic_cell_side_angstrom": 9.481, "positions_angstrom": {"C": [[8.351, 6.286, 2.725], [7.16, 0.063, 5.697], [9.352, 4.352, 1.714], [0.726, 7.684, 1.172], [8.22, 8.474, 3.828], [5.284, 5.441, 1.934], [4.869, 8.634, 6.504], [6.702, 1.356, 0.561], [0.741, 2.164, 7.967], [6.393, 6.739, 5.68], [2.726, 8.751, 5.132], [4.888, 2.23, 1.671], [2.631, 1.749, 2.407], [7.232, 2.488, 1.373], [3.505, 8.876, 6.343], [8.125, 7.114, 3.876], [5.56, 4.407, 1.102], [5.576, 4.311, 9.186], [0.045, 4.535, 4.15], [4.298, 9.414, 0.734], [1.129, 8.846, 1.833], [3.922, 2.353, 2.571], [0.324, 1.639, 5.809], [8.961, 6.977, 6.267], [2.639, 3.837, 9.068], [4.037, 8.727, 8.774], [0.207, 0.178, 2.496], [7.635, 0.254, 0.369], [5.071, 1.245, 0.713], [1.482, 2.423, 5.828], [2.751, 3.607, 7.697], [8.939, 5.07, 2.877], [2.29, 2.557, 4.698], [4.03, 4.34, 5.639], [5.828, 3.602, 3.348], [2.93, 8.947, 7.702], [2.198, 4.999, 2.146], [7.513, 8.678, 1.45], [3.57, 3.338, 4.703], [8.513, 9.234, 5.052], [7.855, 6.467, 5.198], [1.718, 2.777, 7.18], [1.221, 4.195, 1.518], [8.21, 9.319, 2.642], [6.613, 3.231, 7.254], [4.631, 6.72, 1.654], [5.979, 3.194, 1.868], [8.102, 6.233, 8.837], [7.042, 6.905, 7.979], [5.736, 1.757, 8.976], [0.056, 8.469, 5.932], [3.431, 8.709, 3.825], [8.471, 7.156, 7.669], [1.561, 3.479, 0.333], [5.762, 5.098, 3.309], [0.489, 1.247, 3.458], [5.246, 8.933, 7.902], [6.449, 8.213, 8.433], [7.571, 9.186, 8.496], [9.29, 1.004, 4.726], [5.904, 3.154, 8.538], [7.021, 3.048, 4.21], [3.708, 4.383, 6.984], [5.54, 0.948, 7.777], [0.519, 2.543, 9.345], [1.326, 5.297, 4.478], [1.784, 1.913, 3.554], [0.329, 9.137, 7.298], [7.361, 4.537, 7.085], [9.404, 1.248, 7.164], [4.385, 3.124, 3.632], [8.266, 4.782, 8.368], [8.813, 8.49, 8.194], [1.357, 8.241, 5.1], [1.627, 8.713, 7.988], [6.008, 8.354, 5.595], [6.366, 5.985, 7.056], [2.182, 5.682, 3.313]], "H": [[6.134, 7.958, 9.452], [3.361, 4.477, 0.048], [9.317, 4.714, 8.048], [0.492, 1.679, 0.55], [5.677, 0.815, 3.66], [4.962, 1.611, 5.51], [5.884, 3.114, 6.446], [1.923, 4.583, 5.042], [2.195, 2.069, 1.456], [4.737, 1.429, 7.229], [1.039, 6.014, 8.601], [0.335, 3.52, 3.93], [1.057, 8.121, 4.061], [9.328, 8.442, 9.156], [3.066, 5.148, 1.534], [8.632, 0.678, 0.501], [6.776, 5.489, 3.323], [2.252, 6.25, 6.816]], "Si": [[4.963, 5.802, 4.805], [8.071, 1.871, 2.98], [1.224, 6.517, 5.819], [8.485, 7.082, 1.078], [1.631, 7.218, 9.183], [5.65, 8.322, 1.736], [3.845, 6.942, 9.4], [7.376, 1.106, 7.264], [7.998, 4.524, 5.246], [3.579, 6.876, 3.316], [5.275, 8.747, 3.901], [2.886, 9.428, 2.106], [6.293, 1.533, 4.944], [4.834, 5.481, 7.973], [8.427, 3.547, 0.348]]}}, "structure_relaxed_by_dft": {"cubic_cell_side_angstrom": 9.481, "positions_angstrom": {"C": [[8.345, 6.259, 2.734], [7.157, 0.077, 5.702], [9.356, 4.295, 1.749], [0.701, 7.71, 1.184], [8.212, 8.47, 3.835], [5.29, 5.445, 1.914], [4.864, 8.656, 6.483], [6.671, 1.352, 0.552], [0.754, 2.17, 7.984], [6.415, 6.742, 5.682], [2.702, 8.791, 5.112], [4.88, 2.238, 1.644], [2.638, 1.732, 2.426], [7.224, 2.49, 1.336], [3.497, 8.912, 6.326], [8.12, 7.11, 3.878], [5.564, 4.412, 1.086], [5.579, 4.304, 9.172], [0.062, 4.524, 4.173], [4.303, 9.4, 0.722], [1.098, 8.896, 1.776], [3.916, 2.373, 2.549], [0.333, 1.64, 5.828], [8.966, 6.974, 6.274], [2.665, 3.834, 9.092], [4.042, 8.719, 8.764], [0.183, 0.244, 2.472], [7.616, 0.25, 0.38], [5.071, 1.239, 0.698], [1.492, 2.424, 5.847], [2.761, 3.625, 7.707], [8.942, 5.048, 2.888], [2.309, 2.563, 4.72], [4.058, 4.341, 5.642], [5.83, 3.606, 3.327], [2.928, 8.951, 7.687], [2.204, 5.0, 2.168], [7.489, 8.687, 1.466], [3.586, 3.357, 4.701], [8.505, 9.235, 5.055], [7.864, 6.466, 5.205], [1.719, 2.795, 7.198], [1.235, 4.182, 1.538], [8.202, 9.328, 2.66], [6.613, 3.212, 7.25], [4.624, 6.728, 1.644], [5.982, 3.197, 1.844], [8.103, 6.221, 8.845], [7.053, 6.899, 7.979], [5.714, 1.76, 8.958], [0.046, 8.471, 5.932], [3.411, 8.719, 3.814], [8.472, 7.155, 7.676], [1.586, 3.478, 0.351], [5.757, 5.099, 3.284], [0.567, 1.169, 3.531], [5.247, 8.93, 7.888], [6.442, 8.199, 8.433], [7.561, 9.182, 8.504], [9.297, 1.003, 4.734], [5.867, 3.141, 8.517], [7.025, 3.053, 4.191], [3.708, 4.393, 6.989], [5.525, 0.942, 7.757], [0.548, 2.533, 9.36], [1.333, 5.287, 4.495], [1.813, 1.886, 3.592], [0.325, 9.144, 7.297], [7.358, 4.537, 7.088], [9.415, 1.244, 7.179], [4.384, 3.135, 3.613], [8.282, 4.778, 8.36], [8.808, 8.491, 8.205], [1.345, 8.238, 5.095], [1.626, 8.725, 7.989], [6.006, 8.359, 5.584], [6.387, 5.975, 7.05], [2.186, 5.681, 3.333]], "H": [[6.122, 7.931, 9.451], [3.397, 4.461, 0.082], [9.333, 4.718, 8.014], [0.499, 1.67, 0.566], [5.701, 0.808, 3.636], [4.937, 1.627, 5.51], [5.911, 3.09, 6.413], [1.936, 4.554, 5.034], [2.132, 2.026, 1.504], [4.678, 1.397, 7.248], [1.039, 6.069, 8.565], [0.342, 3.5, 3.958], [1.048, 8.089, 4.056], [9.324, 8.428, 9.156], [3.047, 5.19, 1.527], [8.608, 0.685, 0.495], [6.763, 5.506, 3.329], [2.31, 6.299, 6.815]], "Si": [[4.997, 5.782, 4.81], [8.056, 1.875, 2.942], [1.243, 6.51, 5.834], [8.462, 7.08, 1.093], [1.632, 7.254, 9.2], [5.635, 8.331, 1.731], [3.844, 6.939, 9.389], [7.378, 1.105, 7.273], [8.014, 4.526, 5.257], [3.603, 6.875, 3.322], [5.253, 8.758, 3.898], [2.872, 9.415, 2.071], [6.267, 1.536, 4.95], [4.848, 5.473, 7.969], [8.442, 3.544, 0.338]]}}, "run_times": ["melt and quenches on learned NEPs in LAMMPS, and an anneal on PET-MAD-S 1.6, 6 runs (111 to 117 atoms): 7,391 to 11,883 s each on 4 vCPUs (AMD EPYC).", "r²SCAN+rVV10 relaxation in VASP, 4 runs (111 to 117 atoms): 304 to 601 s each on 16 vCPUs (AMD EPYC, Intel Xeon).", "r²SCAN response to a field in VASP, with no result: 38 s on 16 vCPUs (AMD EPYC).", "r²SCAN+rVV10 elastic constants in VASP, 4 runs (111 to 117 atoms): 613 to 1,015 s each on 16 vCPUs (AMD EPYC, Intel Xeon).", "HSE06 levels in VASP, 4 runs (111 to 117 atoms): 51 to 160 s each on 16 vCPUs (AMD EPYC, Intel Xeon).", "r²SCAN optical spectrum in VASP, 4 runs (111 to 117 atoms): 209 to 330 s each on 16 vCPUs (AMD EPYC, Intel Xeon).", "r²SCAN response to a field in VASP, 3 runs (111 to 117 atoms): 694 to 2,017 s each on 16 vCPUs (AMD EPYC, Intel Xeon).", "r²SCAN+rVV10 force constants in VASP, 2 runs (116 to 117 atoms): 696 to 829 s each on 16 vCPUs (AMD EPYC).", "a step, with no result: 6,719 s on 16 vCPUs (AMD EPYC)."]}